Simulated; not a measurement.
{"formula": "LaBiO3", "space_group": "R-3", "property": "large polarons", "method": {"name": "r²SCAN, by Fröhlich's model and Feynman's solution of it, from the band masses, the Born charges and the vibrations at Γ", "program": "dft", "known_error": "In our tests on six simple semiconductors and halides, the electrons' coupling lay within 20% of the value that follows from measurements in five (listed by Devreese, arXiv:cond-mat/0004497) and was half of it in CuCl (whose measured phonon we took from memory), and holes, edges of d or f bands and compounds of Pb, Bi or Po weren't tested."}, "notes": ["Spin–orbit coupling is left out. Where an edge is made of the levels of Bi, other than s levels, it can change that carrier's mass severalfold, and the other values change with the mass.", "Masses are in electron masses, at the polar phonons' energy from each band edge, and α is the Fröhlich coupling. The model leaves out short-range forces, which can trap a carrier whatever its α.", "Here k is in the reciprocal vectors of the cell that is given.", "The remaining notes are on the crystal's structure and ground state.", "With spin–orbit coupling a gap in r²SCAN is usually too narrow, so it needn't be nearer the real one than the gap without."], "caution": "Some of these results are doubtful; see the notes after them.", "values": {"electron_frohlich_coupling": 2.28, "electron_polaron_binding_meV": 138, "electron_polaron_mass_m_e": 1.2, "hole_frohlich_coupling": 4.28, "hole_polaron_binding_meV": 265, "hole_polaron_mass_m_e": null, "mean_longitudinal_polar_phonon_meV": 58}, "structure": {"cell": {"a": 6.328, "c": 14.963}, "sites": [["La", "6c", 0, 0, 0.1304], ["Bi", "6c", 0, 0, 0.3525], ["O", "18f", 0.0354, 0.2782, 0.7429]], "relaxed_in": "r²SCAN", "starting_structure": "a calculated one from the Alexandria database"}, "ground_state": {"method": "r²SCAN", "program": "dft", "energy_above_hull_meV_per_atom": 84, "magnetic_order": "none"}, "notes_on_the_results": {"notes": ["ε∞ is 4.87 and ε₀ is 26.1, and 1/ε∞ − 1/ε₀, as a mean over directions, is 0.167. The longitudinal polar modes that screen most lie between 37 and 74 meV.", "Electrons, at the zone-boundary point k = (0, 0, 1.5): the conductivity mass is 0.72, and α uses ⟨√m⟩² = 0.78. Summed over the polar modes, α is 2.28, and with a mean phonon of 58 meV the length √(ħ/2mω) is 9.1 Å. The polaron is bound by 138 meV, and its mass is 1.2. With the band's anisotropy, the coupling is taken to add to the polaron's mass as α = 2.54 would in a round band.", "Holes, at the zone-boundary point k = (0, 0, 1.5): the conductivity mass is 2.2, and α uses ⟨√m⟩² = 2.7. Summed over the polar modes, α is 4.28, and with a mean phonon of 58 meV the length √(ħ/2mω) is 4.9 Å. The polaron is bound by 265 meV, and its mass is 13. With the band's anisotropy, the coupling is taken to add to the polaron's mass as α = 5.81 would in a round band. By direction and band, the masses run from about 1.4 to 19 or more, so one mass stands for them only roughly. The polaron's mass counts as no value, since at so strong a coupling it rises steeply with any error in α, and the carrier may trap itself.", "The remaining notes are on the crystal's structure and ground state.", "Another structure of this formula, one built by analogy with a form of LaAsO₃, in space group P2_1/m, lies 5 meV per atom below the crystal.", "Without spin–orbit coupling, a wide gap in r²SCAN of an oxide of Bi is typically within about 10% of the measured edge of absorption."]}, "run_times": {"this_property": ["r²SCAN DFPT Γ-point phonons, permittivity and Born charges with their ground state (10 atoms, 4×4×4 k-mesh, further k-points of its own for the field's response): 22 s on 16 vCPUs (AMD EPYC).", "r²SCAN single point with band energies (10 atoms, 4×4×4 k-mesh, bands at 77 k-points): 13 s on 4 vCPUs (AMD EPYC).", "Together these used 6.7 vCPU-minutes."]}}